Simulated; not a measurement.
{"formula": "Rb2TbYO4", "space_group": "P-3m1", "property": "point defect", "of": {"defect": "Zr on Tb's site"}, "method": {"name": "r²SCAN supercell at one k-point, searched from several starting structures in PBEsol, corrected for its size, and set against HSE06's band edges", "program": "VASP 6.6.1, with our DFT code for the band edges and the permittivity, and pydefect 0.10.1 for the correction"}, "notes": ["Charges from +1 to −1 were calculated, in a supercell of 72 atoms whose images lie 10.5 Å apart. There, at one mean-value k-point, away from Γ, VASP relaxed nine defect structures with PBEsol, and then, with r²SCAN, the best at each charge that the defect held. A relaxation stops, often at its first step in the second functional, once it is predicted to gain under 4 meV more in the first or 8 meV in the second, and that gain is counted. One that runs out of steps may have up to 50 meV left. The size correction (after Kumagai and Oba) uses a static permittivity of 9.9 to 15.9 by axis.", "Aligned by the mean electrostatic potential, HSE06's valence-band top lies 0.73 eV below r²SCAN's, and its conduction-band bottom 0.26 eV above r²SCAN's, whose gap is 4.32 eV with the supercell's settings. The 4f electrons of Tb are held in the core, so any band edge, level or trapping that they would bring is left out. Unless it is said below, a deep level stays put while those edges move, so its depth changes by that edge's shift.", "The competing phases have Tb only as trivalent, so a real phase with another valence could raise the defect's least cost.", "The remaining notes are on the crystal's structure and ground state.", "Tb is calculated as trivalent, with its 4f electrons held in the core, so their moment and levels are left out. Its PAW file is pslibrary's, regenerated with an added f projector that was set by agreement with VASP.", "Tb's filled 4f level can really lie above the anions' bands, and narrow the gap greatly.", "The gap in r²SCAN is usually too narrow, unless a real 4f level lies inside it."], "caution": "Some of these results are doubtful; see the notes after them.", "values": {"host_band_gap_eV": 5.31, "stable_charges": [1, 0], "further_charges_may_be_stable": true, "transition_levels": [{"charges": "+1/0", "above_valence_band_eV": 4.49, "below_conduction_band_eV": 0.82, "kind": "electron localised at the defect"}], "formation_energy_with_fermi_level_at_valence_band_top_eV": {"+1": -3.3, "0": 1.19}, "formation_energy_with_fermi_level_in_mid_gap_eV": -0.65, "growth_for_these_energies": {"favours_the_defect": "most", "chemical_potentials_from_elements_at_0_K_eV": {"Zr": -3.18, "Tb": -3.28}, "in_equilibrium_with": ["elemental Rb", "solid RbYO₂ from the Materials Project", "solid Rb₂ZrO₃ from the Materials Project", "solid Tb₁₁Y₅O₂₄ (structure by analogy)"]}, "unpaired_electrons_outside_4f_shells": {"+1": 0, "0": 1}, "capture_of_a_carrier": {"charge_before": 0, "captures": "hole", "zero_phonon_line_eV": 4.49, "relaxation_energy_eV": 1.04, "mean_phonon_energy_meV": 57, "huang_rhys_factor": 18.2, "classical_barrier_to_nonradiative_capture_eV": 2.85, "emission_peak_if_radiative_eV": 3.45, "emission_width_at_300_K_eV": 0.64}}, "structure": {"cell": {"a": 3.489, "c": 13.017}, "sites": [["Rb", "2d", "1/3", "2/3", 0.2505], ["Tb", "1a", 0, 0, 0], ["Y", "1b", 0, 0, 0.5], ["O", "2d", "1/3", "2/3", 0.5877], ["O", "2d", "1/3", "2/3", 0.9112]], "relaxed_in": "r²SCAN", "starting_structure": "a calculated one from the Open Quantum Materials Database"}, "ground_state": {"method": "r²SCAN", "program": "our DFT code", "energy_above_hull_meV_per_atom": 0, "magnetic_order_without_4f_moments": "none"}, "notes_on_the_results": {"notes": ["At the level (+1/0) the electron is localised on a single Zr (one with 6 O neighbours). Its energy is taken from the orbital that it fills, in the distorted cell with that orbital empty, since r²SCAN would spread it out, and moves with the conduction-band bottom from r²SCAN to HSE06. It isn't known whether the defect can turn negative, since no starting structure put a second electron into the first one's distortion.", "At a charge of +1, it has 6 O at 2.16 Å, where Tb had 6 O at 2.32 Å. At a charge of 0 the defect has the localised electron. 68% of its orbital is on one Zr. The Zr's 6 bonds to O, of 2.16 Å, lengthen by between 0.06 and 0.11 Å.", "At a charge of 0 the defect can capture a hole from the valence-band top, which frees 4.49 eV. The atoms then move, by 2.0 amu^½ Å in mass-weighted distance, and give 1.04 eV to phonons, so the emission peaks at 3.45 eV. Of that relaxation, 0.38 eV is the correction for the cell's size, mostly for the ions' polarisation beyond it. The motion and its forces are only those within the cell. By the forces that set off that motion, the phonons' mean energy is 57 meV, and so the Huang–Rhys factor is 18. That makes the band 0.58 eV wide at half its height in the cold, and 0.64 eV at 300 K. The two states' parabolas cross 2.8 eV up, which is the classical barrier to capture without light. Any error in HSE06's gap passes into these energies. Stiff modes rule the phonons' mean energy, so the Huang–Rhys factor is a lower bound. The hole is taken from its band's edge, though by this method it first traps itself in this crystal, by 0.50 eV, which would lower the zero-phonon line by as much. In our tests in GaN, this method's emission peaks were 0.15 to 0.9 eV too low.", "Where Zr has a partly filled d or f shell, its levels are less sure, since r²SCAN misplaces such a shell. At a charge of −1 the extra electrons spread widely from each of the search's usual starting structures that settled in PBEsol, whose conduction band lies too low. So three distorted starting structures were relaxed again at a k-point where that band lies 0.27 eV higher. None gave a settled structure with those electrons localised in the gap. A DX centre isn't ruled out.", "O₂ is taken as no richer than at 1000 K and 1 bar, and all else is at 0 K. With the Fermi level less than 3.30 eV above the valence-band top its energy is below zero, so it would form until it had pushed the Fermi level back.", "Only the nearest neighbours are listed, so longer bonds may be left out. HSE06 often makes so wide a gap too narrow, by a few tenths of an eV or, in the widest, by over 2 eV, so levels may lie further from one edge or both than is given, and one just inside the true gap may be missed. The edges' error also passes into the formation energies of charged states, and of those with a shallow or localised carrier."], "on_the_method": {"known_error": "Twenty donors' levels were 0.15 eV from measured ones on average, but the seven deeper than 0.1 eV were 0.4 off and the worst 1.4; formation energies were 0.5 eV off for Schottky and Frenkel pairs, nearly all in halides, and a like calculation of neutral oxygen vacancies was 0.8 eV off."}}, "run_times": {"this_property": ["Our DFT code, r²SCAN single point (8 atoms, 98 k-points): 7 s on 4 vCPUs (Intel Xeon).", "Our DFT code, HSE06 single point with band energies (8 atoms, 54 k-points, bands at 2 k-points): 17 s on 16 vCPUs (AMD EPYC).", "Our DFT code, r²SCAN single point with band energies (8 atoms, 225 k-points, bands at 4 k-points): 11 s on 4 vCPUs (Intel Xeon).", "Our DFT code, r²SCAN DFPT Γ-point phonons, permittivity and Born charges with their ground state (8 atoms, 98 k-points, 128-point k-mesh for the field's response in a reduced basis, 576-point k-mesh for the sum of the electric susceptibility): 57 s on 16 vCPUs (AMD EPYC).", "pydefect, finite-size charge corrections, 13 runs: 2 to 4 s each on 4 vCPUs (AMD EPYC), summing to 30 s.", "Its runs, timed or not, include those on the perfect crystal, and any on an element, but not those behind its hull of competing phases."]}}